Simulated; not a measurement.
{"formula": "AgZn2GaSe4", "space_group": "I-42m", "property": "Pockels effect", "method": {"name": "r²SCAN perturbation theory for χ⁽²⁾, the Raman tensors, the Born charges and the vibrations at Γ, in a clamped cell at 0 K and at low optical frequency", "program": "The DFT code, with our own scripts for combining those by Veithen, Gonze and Ghosez's formula", "known_error": "In our tests on three crystals whose gaps in r²SCAN are under 1.5 eV, CdSe's r was 0.9 times the measured one, GaAs's 1.4 times, and CuCl's had the wrong sign."}, "notes": ["r is in Voigt's notation, with x, y and z along a, b and c. Symmetry gives the entries that aren't listed, and all change sign in the inverted crystal.", "Each largest value is over all polarisations of the light and directions of the field. The field's sense, which isn't given, is the one that makes r positive, and its parts' signs follow that.", "A field E changes the refractive index n by −n³rE/2.", "The remaining notes are on the crystal's structure and ground state.", "r²SCAN puts Cu's and Ag's filled d levels too high, so such a compound's gap is typically 0.6 to 1.1 eV too narrow, and can close."], "caution": "The crystal's structure or ground state is in some doubt; see the notes after the results.", "structure": {"cell": {"a": 5.823, "c": 11.212}, "sites": [["Ag", "2a", 0, 0, 0], ["Zn", "4d", 0, 0.5, 0.25], ["Ga", "2b", 0, 0, 0.5], ["Se", "8i", 0.2346, 0.2346, 0.3707]], "relaxed_in": "r²SCAN", "starting_structure": "a calculated one from the Materials Project"}, "values": {"largest_r_pm_per_V": 3.74, "largest_n3r_pm_per_V": 70.2, "largest_n3r_over_the_permittivity_along_the_field_pm_per_V": 6.99, "of_the_largest_r": {"light_polarised": "at θ = 53° from z and φ = 45° from x", "field": "at θ = 58° from z and φ = 45° from x", "electrons_part_pm_per_V": 3.2, "ions_part_pm_per_V": 0.54, "clamped_permittivity_along_the_field": 10.0, "vibrations_that_give_most": [{"frequency_cm-1": 204, "part_pm_per_V": 0.33, "kinetic_energy": "55% on Se and 43% on Zn"}, {"frequency_cm-1": 144, "part_pm_per_V": 0.27, "kinetic_energy": "34% on Ag, 34% on Se and 29% on Zn"}, {"frequency_cm-1": 162, "part_pm_per_V": 0.2, "kinetic_energy": "60% on Se, 20% on Ag and 18% on Ga"}]}, "r_pm_per_V": {"r41": 3.31, "r63": 3.09}, "electrons_parts_pm_per_V": {"r41": 2.78, "r63": 2.76}, "ions_parts_pm_per_V": {"r41": 0.53, "r63": 0.33}, "refractive_indices_for_light_polarised": {"across c": 2.661, "along c": 2.651}}, "ground_state": {"method": "r²SCAN", "program": "dft", "energy_above_hull_meV_per_atom": 9, "magnetic_order": "none"}, "notes_on_the_results": {"notes": ["The electrons' response keeps r²SCAN's own gap, which is about 1.3 eV on its k-mesh, though a mesh can miss the band edges. The cell is clamped, as above its acoustic resonances, so the part that a piezoelectric strain adds is left out.", "The product n³r is largest for about the same light and field as r.", "The ratio of n³r to the clamped permittivity along the field is largest for about the same light and field as r.", "The remaining notes are on the crystal's structure and ground state.", "Learned potentials relaxed some other structures of this formula and put them higher, and DFT didn't calculate them, so one may still be lower."]}, "run_times": {"this_property": ["r²SCAN DFPT Raman tensors and χ⁽²⁾ with their ground state (8 atoms, 4×4×4 k-mesh, 8×8×8 k-mesh for the density and further k-points of its own for the field's response): 4.0 min on 16 vCPUs (AMD EPYC).", "r²SCAN DFPT Γ-point phonons, permittivity and Born charges with their ground state (8 atoms, 147 k-points, 8×8×8 k-mesh for the density and further k-points of its own for the field's response): 74 s on 16 vCPUs (AMD EPYC).", "Together these used 83 vCPU-minutes."]}}